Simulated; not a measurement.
{"material": "amorphous In₅₈Zn₂₄Ga₁₈ oxide", "family": "amorphous oxide semiconductors", "design": {"base": "In", "second": "Zn", "second_percent": 24, "third": "Ga", "third_percent": 18, "fourth": null, "fourth_percent": 0}, "nominal_atomic_percent": {"Ga": 7.56, "In": 24.37, "O": 57.98, "Zn": 10.08}, "method": "One cell of this glass, which learned potentials quenched from the melt and DFT then relaxed. One cell's values scatter about the glass's. Springs kept the hot anions from pairing. So fast a quench leaves more disorder than a real glass has, and the composition may really crystallise or unmix. VASP then calculated the cells in r²SCAN+rVV10 at one k-point, without spin. A cell counts as relaxed if no force is over 0.15 eV/Å. A learned potential proposes how the ions follow a strain or a field, and directions in which it slides are pinned. That can leave one cell's modulus a fifth too high. The moduli are Voigt's averages, an upper bound. Neighbours are counted within 1.32 times the cation's usual distance to its three nearest anions, and their means are over the cations. The mean bond length averages each kind of bond's median. The formation energy is from the elements' crystals and molecules, whose runs had their own cutoff and k-meshes, with no correction. The electrons' responses are plain r²SCAN's. ε∞ is from our DFT code, by perturbation theory on a 3×3×3 mesh, with the cells as VASP had relaxed them. The ions' part of κ is VASP's, with Born charges from a finite field at one k-point. The spectrum is VASP's, of independent electrons on a 3×3×3 mesh, with the empty bands raised by HSE06's shift. Tauc's line is fitted where α is 30,000 to 200,000 per cm, and no gap is given where it ends well below the cells' lowest transitions. The index is at 633 nm, from our DFT code's ε∞, with that spectrum's dispersion.", "check_against_measurements": {"summary": "Against measurements on dense films and bulk glasses of oxides and oxynitrides, this method's mean error, and its root-mean-square error in a change, were: density 1% low and 5% (45 cases); Young's modulus 18% low and 21% (29 cases); index 1% high and 3% (34 cases); dielectric constant κ 3% low and 37% (76 cases); Tauc gap 13% low and 23% (31 cases, and 1 with no value). Over amorphous materials of all sorts, they were 1% high and 2% for 50 bond lengths, and 1% high and 13% for 53 coordination numbers. No formation energy or thermal conductivity was compared. Those cases had ε∞ from VASP's finite field at one k-point, so the index and κ with our DFT code's ε∞ haven't been compared with measurements.", "properties": {"density": {"bar": "met", "least_change_taken_as_resolved": "12%"}, "Young's modulus": {"bar": "missed, with an error in a change of 21% (23% among films), against a bar of 11% and 64% for predicting no change", "least_change_taken_as_resolved": "26%"}, "refractive index": {"bar": "missed, with an error in a change of 4.1% among films, against a bar of 3.5% and 19% for predicting no change", "least_change_taken_as_resolved": "7%"}, "dielectric constant κ": {"bar": "missed, with an error in a change of 37% (45% among films), against a bar of 15% and 90% for predicting no change", "least_change_taken_as_resolved": "57%"}, "mean bond length": {"bar": "missed, with an error in a change of 2.7% among films, against a bar of 2% and 22% for predicting no change", "least_change_taken_as_resolved": "4%"}, "mean coordination number": {"bar": "missed, with an error in a change of 13% (15% among films), against a bar of 10% and 69% for predicting no change", "least_change_taken_as_resolved": "17%"}}}, "atoms_in_the_cell": {"Ga": 7, "In": 25, "O": 58, "Zn": 10}, "density_g_per_cm3": 6.392, "youngs_modulus_gpa": 109.419, "mean_coordination": 5.167, "mean_bond_length_angstrom": 2.079, "formation_energy_ev_per_atom": -1.778, "static_dielectric_constant": 15.961, "refractive_index": 2.147, "bulk_modulus_gpa": 119.927, "shear_modulus_gpa": 40.588, "electronic_dielectric_constant": 4.34, "hse06_gap_between_levels_at_gamma_ev": 2.326, "failures": [], "structure_from_the_learned_potential": {"cubic_cell_side_angstrom": 10.892, "positions_angstrom": {"Ga": [[1.332, 7.796, 4.692], [5.036, 3.827, 2.959], [9.507, 6.797, 5.342], [1.145, 7.445, 7.818], [2.017, 0.004, 5.726], [0.16, 8.289, 1.983], [3.027, 2.754, 0.081]], "In": [[5.87, 1.926, 0.349], [7.69, 3.884, 5.595], [8.332, 4.582, 0.387], [7.161, 9.968, 9.035], [10.046, 7.78, 10.15], [0.935, 5.224, 10.735], [4.049, 2.708, 6.023], [9.444, 5.224, 8.011], [3.253, 4.736, 8.172], [10.327, 0.765, 4.336], [8.735, 10.481, 1.021], [10.889, 1.889, 0.343], [6.162, 4.041, 8.397], [7.859, 9.119, 3.783], [4.693, 6.121, 4.984], [4.608, 5.787, 0.573], [8.22, 2.288, 2.796], [0.912, 2.176, 7.864], [10.098, 9.72, 6.925], [4.412, 7.87, 8.783], [5.456, 9.399, 1.228], [5.463, 0.621, 3.702], [7.333, 0.779, 6.262], [4.038, 0.634, 8.573], [0.952, 4.883, 5.355]], "O": [[1.251, 9.187, 5.926], [7.412, 5.312, 7.238], [9.655, 4.913, 5.792], [5.854, 1.961, 5.251], [1.513, 0.769, 3.993], [0.258, 8.89, 8.553], [1.901, 3.732, 6.75], [2.799, 1.178, 6.946], [1.786, 2.27, 1.299], [3.681, 2.972, 3.929], [3.214, 9.623, 8.964], [9.207, 10.122, 5.1], [6.18, 2.441, 2.381], [0.538, 6.745, 6.251], [2.806, 6.803, 8.068], [9.059, 1.146, 10.59], [0.249, 0.745, 6.41], [0.241, 6.222, 8.999], [4.495, 2.77, 8.189], [4.267, 10.793, 2.17], [4.575, 4.706, 6.488], [8.604, 6.079, 9.796], [4.942, 7.843, 10.871], [7.471, 2.627, 7.375], [8.656, 2.098, 4.835], [10.345, 3.93, 0.464], [6.495, 10.169, 5.016], [5.702, 10.681, 7.615], [3.673, 10.383, 4.916], [7.392, 0.154, 2.596], [10.685, 6.918, 3.856], [7.871, 7.079, 4.526], [9.032, 7.729, 6.92], [6.379, 8.203, 2.596], [2.142, 3.794, 9.704], [8.306, 8.87, 10.52], [2.565, 6.361, 4.624], [1.666, 8.628, 3.02], [4.442, 3.651, 0.957], [4.468, 5.639, 2.833], [10.609, 6.646, 1.103], [6.316, 4.718, 4.215], [8.586, 4.378, 2.521], [4.904, 5.52, 9.333], [9.496, 9.158, 2.419], [1.127, 1.034, 9.605], [2.521, 5.965, 0.893], [6.496, 8.025, 8.642], [4.04, 1.309, 10.514], [0.388, 9.208, 0.334], [6.748, 5.872, 0.973], [10.105, 3.274, 8.452], [9.985, 1.292, 2.288], [5.228, 7.628, 6.295], [8.58, 0.054, 7.869], [1.02, 4.308, 3.363], [7.149, 3.21, 10.151], [6.448, 10.803, 10.838]], "Zn": [[4.982, 9.507, 6.034], [10.33, 5.238, 2.573], [8.661, 1.999, 8.868], [2.706, 10.222, 3.098], [7.027, 7.223, 10.404], [1.482, 10.007, 9.817], [7.09, 7.266, 6.886], [1.965, 2.525, 3.158], [2.461, 5.691, 2.764], [7.009, 6.261, 2.916]]}}, "structure_relaxed_by_dft": {"cubic_cell_side_angstrom": 10.867, "positions_angstrom": {"Ga": [[1.353, 7.8, 4.691], [5.032, 3.816, 2.95], [9.501, 6.822, 5.3], [1.187, 7.551, 7.729], [2.047, 10.845, 5.75], [0.094, 8.217, 2.037], [3.017, 2.75, 0.089]], "In": [[5.858, 1.918, 0.354], [7.706, 3.906, 5.548], [8.319, 4.579, 0.399], [7.135, 9.944, 9.003], [10.031, 7.76, 10.124], [0.919, 5.21, 10.667], [4.008, 2.725, 6.023], [9.447, 5.284, 7.953], [3.239, 4.751, 8.158], [10.315, 0.717, 4.354], [8.738, 10.417, 0.984], [0.003, 1.857, 0.37], [6.156, 4.07, 8.378], [7.831, 9.086, 3.787], [4.674, 6.111, 4.961], [4.601, 5.798, 0.578], [8.211, 2.216, 2.786], [0.906, 2.173, 7.854], [10.024, 9.694, 6.937], [4.396, 7.865, 8.754], [5.444, 9.387, 1.235], [5.464, 0.612, 3.711], [7.216, 0.871, 6.336], [3.995, 0.638, 8.583], [0.962, 4.883, 5.345]], "O": [[1.442, 9.082, 6.064], [7.404, 5.317, 7.199], [9.644, 4.911, 5.724], [5.811, 2.002, 5.237], [1.525, 0.769, 4.03], [0.228, 8.913, 8.559], [1.908, 3.721, 6.728], [2.778, 1.187, 6.956], [1.786, 2.248, 1.318], [3.655, 3.013, 3.936], [3.176, 9.596, 8.96], [9.5, 9.791, 4.937], [6.165, 2.407, 2.392], [0.506, 6.744, 6.214], [2.806, 6.808, 8.015], [9.043, 1.135, 10.552], [0.238, 0.691, 6.422], [0.273, 6.257, 8.941], [4.496, 2.772, 8.193], [4.264, 10.804, 2.158], [4.567, 4.718, 6.484], [8.593, 6.049, 9.766], [4.934, 7.844, 10.843], [7.471, 2.682, 7.373], [8.628, 2.02, 4.84], [10.327, 3.895, 0.454], [6.583, 10.189, 5.068], [5.66, 10.68, 7.616], [3.727, 10.411, 4.893], [7.374, 0.117, 2.579], [10.675, 6.926, 3.787], [7.826, 7.053, 4.541], [9.013, 7.684, 6.94], [6.213, 8.214, 2.719], [2.13, 3.771, 9.662], [8.28, 8.838, 10.435], [2.556, 6.341, 4.597], [1.603, 8.696, 3.049], [4.447, 3.651, 0.949], [4.46, 5.643, 2.807], [10.591, 6.589, 1.074], [6.3, 4.715, 4.195], [8.575, 4.285, 2.523], [4.894, 5.535, 9.32], [9.289, 8.929, 2.286], [1.136, 1.044, 9.599], [2.509, 5.943, 0.866], [6.464, 8.014, 8.587], [4.023, 1.289, 10.516], [0.323, 9.224, 0.391], [6.749, 5.884, 0.981], [10.094, 3.311, 8.385], [9.972, 1.181, 2.284], [5.198, 7.623, 6.257], [8.533, 0.066, 7.819], [1.007, 4.286, 3.361], [7.138, 3.208, 10.135], [6.439, 10.775, 10.807]], "Zn": [[5.007, 9.491, 6.007], [10.3, 5.179, 2.547], [8.655, 2.057, 8.874], [2.699, 10.247, 3.073], [7.012, 7.195, 10.337], [1.452, 9.985, 9.84], [7.063, 7.248, 6.83], [1.957, 2.517, 3.173], [2.447, 5.65, 2.74], [6.919, 6.299, 2.914]]}}, "run_times": ["r²SCAN response to a field in our DFT code, 3 runs (100 atoms): 26 to 36 s each on one H100."]}